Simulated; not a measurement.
{"formula": "Fe3C", "space_group": "Pnma", "property": "relaxed structure and ground state", "method": {"name": "PBEsol", "program": "VASP 6.6.1", "in_general": "The crystal is relaxed with density functional theory in VASP, a plane-wave PAW code, using PBEsol, a GGA functional, with spin. DFT starts from a learned potential's guess (PET-MAD or PET-OMat) where that lies near the starting structure, and from the starting structure too where the guess goes far. A few collinear magnetic orders are tried wherever a moment survives, and the relaxation keeps the starting symmetry unless such an order lowers it. All this is at 0 K, for perfectly ordered crystals, without zero-point energy, spin–orbit coupling, a Hubbard U or long-range dispersion forces. VASP gives the energies, forces and stresses, and our own optimiser moves the atoms and the cell, with the stress corrected for the finite cutoff."}, "values": {"volume_Å3_per_atom": 9.01, "density_g_per_cm3": 8.27, "formation_energy_eV_per_atom": -0.008, "band_gap_eV": 0.0, "magnetic_order": "ferromagnetic", "net_spin_moment_μB_per_formula_unit": 4.88, "largest_atomic_spin_moment_μB": 1.72}, "structure": {"cell": {"a": 4.938, "b": 6.68, "c": 4.372}, "sites": [["Fe", "4c", 0.0365, 0.25, 0.1614], ["Fe", "8d", 0.1791, 0.068, 0.668], ["C", "4c", 0.3807, 0.25, 0.9327]], "relaxed_in": "PBEsol", "starting_structure": "a measured one from the Crystallography Open Database", "before_relaxation": {"space_group": "Pnma", "cell": {"a": 5.092, "b": 6.741, "c": 4.527}, "sites": [["Fe", "4c", 0.0388, 0.25, 0.1578], ["Fe", "8d", 0.1834, 0.0689, 0.6656], ["C", "4c", 0.3764, 0.25, 0.9426]]}}, "measured": ["Measured at an unlisted temperature: a = 5.092 Å, b = 6.741 Å and c = 4.527 Å (Fruchart et al., Journal of Solid State Chemistry, 1984; COD 1008725). The relaxed volume is 7.2% smaller. In the measured cell, the relaxed fractional coordinates put every atom within 0.05 Å of its measured place."], "notes_on_the_results": {"notes": ["Relaxed Fe₃C: space group Pnma, 16 atoms in the primitive cell, 9.01 Å³ per atom, 8.27 g/cm³", "Neighbours: Fe1 has 2 C at 1.93 and 1.97 Å (144° apart) and 12 Fe at 2.49 to 2.62 Å. Fe2 has 3 C (1 at 1.95, 1 at 1.96 and 1 at 2.38 Å, the nearest two 97° apart) and 11 Fe at 2.43 to 2.62 Å. C has 8 Fe (6 at 1.93 to 1.97 and 2 at 2.38 Å).", "Formation energy: −0.008 eV per atom, from hcp Fe (space group P6_3/mmc, antiferromagnetic in PBEsol, unlike the real metal; PBEsol puts this form 36 meV per atom lower than bcc Fe) and graphite (space group P6_3/mmc).", "Magnetism: ferromagnetic, with a net moment of 4.88 μB per formula unit (μ₀M = 1.579 T). The moments within atomic spheres, whose radii are about 0.4 of each atom's shortest bond and so grow with it, are Fe1 1.72, Fe2 1.52, C −0.11 μB.", "This is the lowest state found from 16 collinear starts. On the structure relaxed from parallel spins, rougher runs with fewer k-points give the states these energies in meV per Fe, by the share of pairs that are opposed: parallel, 0; none of Fe2–Fe2 at 2.43 Å, all at 2.47 Å and all of Fe1–Fe2 at 2.49 Å (0.9 to 1.4 μB on Fe), +50; none of Fe2–Fe2 at 2.43 Å, none at 2.47 Å and all of Fe1–Fe2 at 2.49 Å (0.9 to 1.2 μB on Fe), +59; all of Fe2–Fe2 at 2.43 Å, half at 2.47 Å and all of Fe1–Fe2 at 2.49 Å (0.6 to 1.3 μB on Fe), +64. With each relaxed and with the full k-points, the best other state lies 37 meV per Fe higher. The list leaves out further states, from +60 up.", "Band gap (PBEsol): none, so it is a metal. The density of states at the Fermi level, averaged over about 0.1 eV, is 0.87 per eV per atom. Its spin polarisation is 14%, in favour of the minority spin."]}, "run_times": {"this_calculation": ["VASP, PBEsol single point, 20 runs: from 62 s (16 atoms, 36 k-points, spin-polarised, light settings) to 39 min (32 atoms, 100 k-points, spin-polarised, light settings) on 32 vCPUs, summing to 1.8 h.", "The learned potential PET-OMat, finite-difference Hessian to precondition DFT's relaxation, 2 runs (16 atoms): 10 to 11 s each on 4 vCPUs (AMD EPYC).", "VASP, PBEsol relaxation, 2 runs (16 atoms, 144 k-points, spin-polarised): 10 min (5 steps) and 14 min (4 steps) on 32 vCPUs.", "VASP, PBEsol single point with band energies (16 atoms, 320 k-points, bands at 165 k-points, spin-polarised): 16 min on 32 vCPUs (AMD EPYC).", "Together these used 78 vCPU-hours."]}}